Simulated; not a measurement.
{"material": "amorphous Sc₀.₈La₀.₂O₁.₀₉N₀.₂₇ on GaN", "family": "amorphous insulators on GaN and silicon carbide", "design": {"channel": "GaN", "host": "Sc", "guest": "La", "share": 0.2, "nitrogen": 0.2}, "what": "one periodic stack of amorphous Sc₀.₈La₀.₂O₁.₀₉N₀.₂₇ and GaN(0001), with two interfaces", "formula": "Ga120La9Sc37H18N134O57", "method": "Quenched from the melt with the learned potential PET-MAD, and partly relaxed in r²SCAN with the channel's inner planes held. The barriers use this stack's line-up, HSE06 edges for the channel, and dielectric-dependent PBE0 edges for the vibrating glass. The channel is two mirrored halves, whose backs are capped with hydrogen and face each other across a gap.", "check_against_measurements": {"summary": "Barriers for holes were compared with 18 photoemission values from three groups, mostly of simple oxides on GaN. A change of insulator within one group's values was 0.63 eV off, against 1.03 eV for predicting no change, but among the metal oxides alone it was hardly better than predicting no change. Barriers for electrons failed the same check (1.6 eV off, no better than no change), and oxynitrides, the interface's own dipole and the other properties are unchecked.", "properties": {"barrier for holes": {"bar": "missed, with an error in a change of 0.63 eV, where 0.5 was allowed and predicting no change gives 1.03", "least_change_taken_as_resolved": "0.65 eV"}}, "failed": {"barrier for electrons": "an error in a change of 1.63 eV, against a bar of 0.50 and 1.60 for predicting no change"}}, "known_limit": "Against 12 measured cases on GaN and SiC, ten of this method's conduction edges were within about 0.8 eV, as often high as low. MgO's was about 3 eV too low, and that of an oxide of Al and Ti 1.5 eV too high. So a change in the barrier for electrons between insulators was no better than predicting none.", "caveats": ["By our own rule, a cell is partly crystallised if its cations' strongest Bragg peak is over half a perfect crystal's. Glassy ones have 0.15 to 0.4 of it, and some lie between.", "The hybrid's gaps of these glasses can miss those of real films by about 2 eV either way. Silica's is 9.9 eV against a measured 8.9 (Afanas'ev and Stesmans, 2000), and MgO's barriers on GaN are 2.3 eV for holes and 0.1 for electrons, against a measured 1.2 and 2.8 (Supardan and colleagues, 2019)."], "quench_ps": 13.8, "partly_crystallised": false, "strongest_bragg_peak_of_the_cations": 0.236, "barriers_ev": {"electrons": 1.34, "holes": -0.308}, "r2scan_gap_at_one_k_point_ev": 1.521, "largest_force_left_ev_angstrom": 0.135, "structure_from_learned_potential": {"lattice_angstrom": [[9.567, 5.524, 0.0], [-9.567, 5.524, 0.0], [0.0, 0.0, 46.866]], "sites_fractional": [["Ga", 0.0047, 0.5027, 0.5982], ["Ga", 0.1648, 0.8359, 0.5973], ["Ga", 0.0022, 0.0034, 0.5985], ["Ga", 0.1677, 0.3361, 0.5987], ["Ga", 0.3348, 0.6676, 0.5905], ["Ga", 0.3364, 0.1661, 0.6], ["Ga", 0.5077, 0.4992, 0.6038], ["Ga", 0.6708, 0.8333, 0.6011], ["Ga", 0.4947, 0.9942, 0.5992], ["Ga", 0.6697, 0.3316, 0.5918], ["Ga", 0.836, 0.6697, 0.6004], ["Ga", 0.8384, 0.1768, 0.6033], ["N", 0.1691, 0.6704, 0.5835], ["N", 0.3341, 0.0018, 0.5846], ["N", 0.1721, 0.1701, 0.5856], ["N", 0.3407, 0.5012, 0.5864], ["N", 0.5053, 0.8335, 0.5849], ["N", 0.5017, 0.3339, 0.5861], ["N", 0.667, 0.6653, 0.5867], ["N", 0.8332, 0.0052, 0.5869], ["N", 0.6647, 0.1616, 0.5855], ["N", 0.8357, 0.502, 0.5853], ["N", 0.9977, 0.8348, 0.5842], ["N", 0.0023, 0.336, 0.5846], ["Ga", 0.1654, 0.6672, 0.5418], ["Ga", 0.3336, 0.0007, 0.5432], ["Ga", 0.1671, 0.1665, 0.5436], ["Ga", 0.3344, 0.4977, 0.5431], ["Ga", 0.5033, 0.8354, 0.5426], ["Ga", 0.4983, 0.3335, 0.5432], ["Ga", 0.6665, 0.6665, 0.5445], ["Ga", 0.8333, 0.0011, 0.5445], ["Ga", 0.6672, 0.1643, 0.5431], ["Ga", 0.8351, 0.5023, 0.5427], ["Ga", 0.9991, 0.8338, 0.5431], ["Ga", 0.9996, 0.3326, 0.5435], ["N", 0.0, 0.5, 0.5296], ["N", 0.1667, 0.8333, 0.5296], ["N", 0.0, 0.0, 0.5296], ["N", 0.1667, 0.3333, 0.5296], ["N", 0.3333, 0.6667, 0.5296], ["N", 0.3333, 0.1667, 0.5296], ["N", 0.5, 0.5, 0.5296], ["N", 0.6667, 0.8333, 0.5296], ["N", 0.5, 0.0, 0.5296], ["N", 0.6667, 0.3333, 0.5296], ["N", 0.8333, 0.6667, 0.5296], ["N", 0.8333, 0.1667, 0.5296], ["Ga", 0.0, 0.5, 0.4878], ["Ga", 0.1667, 0.8333, 0.4878], ["Ga", 0.0, 0.0, 0.4878], ["Ga", 0.1667, 0.3333, 0.4878], ["Ga", 0.3333, 0.6667, 0.4878], ["Ga", 0.3333, 0.1667, 0.4878], ["Ga", 0.5, 0.5, 0.4878], ["Ga", 0.6667, 0.8333, 0.4878], ["Ga", 0.5, 0.0, 0.4878], ["Ga", 0.6667, 0.3333, 0.4878], ["Ga", 0.8333, 0.6667, 0.4878], ["Ga", 0.8333, 0.1667, 0.4878], ["N", 0.1667, 0.6667, 0.4742], ["N", 0.3333, 1.0, 0.4742], ["N", 0.1667, 0.1667, 0.4742], ["N", 0.3333, 0.5, 0.4742], ["N", 0.5, 0.8333, 0.4742], ["N", 0.5, 0.3333, 0.4742], ["N", 0.6667, 0.6667, 0.4742], ["N", 0.8333, 1.0, 0.4742], ["N", 0.6667, 0.1667, 0.4742], ["N", 0.8333, 0.5, 0.4742], ["N", 0.0, 0.8333, 0.4742], ["N", 1.0, 0.3333, 0.4742], ["Ga", 0.1667, 0.6667, 0.4324], ["Ga", 0.3333, 1.0, 0.4324], ["Ga", 0.1667, 0.1667, 0.4324], ["Ga", 0.3333, 0.5, 0.4324], ["Ga", 0.5, 0.8333, 0.4324], ["Ga", 0.5, 0.3333, 0.4324], ["Ga", 0.6667, 0.6667, 0.4324], ["Ga", 0.8333, 1.0, 0.4324], ["Ga", 0.6667, 0.1667, 0.4324], ["Ga", 0.8333, 0.5, 0.4324], ["Ga", 0.0, 0.8333, 0.4324], ["Ga", 1.0, 0.3333, 0.4324], ["N", 0.0, 0.5, 0.4188], ["N", 0.1667, 0.8333, 0.4188], ["N", 0.0, 0.0, 0.4188], ["N", 0.1667, 0.3333, 0.4188], ["N", 0.3333, 0.6667, 0.4188], ["N", 0.3333, 0.1667, 0.4188], ["N", 0.5, 0.5, 0.4188], ["N", 0.6667, 0.8333, 0.4188], ["N", 0.5, 0.0, 0.4188], ["N", 0.6667, 0.3333, 0.4188], ["N", 0.8333, 0.6667, 0.4188], ["N", 0.8333, 0.1667, 0.4188], ["Ga", 0.0, 0.5, 0.377], ["Ga", 0.1667, 0.8333, 0.377], ["Ga", 0.0, 0.0, 0.377], ["Ga", 0.1667, 0.3333, 0.377], ["Ga", 0.3333, 0.6667, 0.377], ["Ga", 0.3333, 0.1667, 0.377], ["Ga", 0.5, 0.5, 0.377], ["Ga", 0.6667, 0.8333, 0.377], ["Ga", 0.5, 0.0, 0.377], ["Ga", 0.6667, 0.3333, 0.377], ["Ga", 0.8333, 0.6667, 0.377], ["Ga", 0.8333, 0.1667, 0.377], ["N", 0.1667, 0.6667, 0.3633], ["N", 0.3333, 1.0, 0.3633], ["N", 0.1667, 0.1667, 0.3633], ["N", 0.3333, 0.5, 0.3633], ["N", 0.5, 0.8333, 0.3633], ["N", 0.5, 0.3333, 0.3633], ["N", 0.6667, 0.6667, 0.3633], ["N", 0.8333, 1.0, 0.3633], ["N", 0.6667, 0.1667, 0.3633], ["N", 0.8333, 0.5, 0.3633], ["N", 0.0, 0.8333, 0.3633], ["N", 1.0, 0.3333, 0.3633], ["H", 0.3333, 1.0, 0.3416], ["H", 0.1667, 0.1667, 0.3416], ["H", 0.3333, 0.5, 0.3416], ["H", 0.5, 0.8333, 0.3416], ["H", 0.6667, 0.6667, 0.3416], ["H", 0.6667, 0.1667, 0.3416], ["H", 0.8333, 0.5, 0.3416], ["H", 0.0, 0.8333, 0.3416], ["H", 1.0, 0.3333, 0.3416], ["Ga", 0.9948, 0.5012, 0.0019], ["Ga", 0.1644, 0.8282, 0.0004], ["Ga", 0.9971, 0.9952, 0.9997], ["Ga", 0.16, 0.323, 0.999], ["Ga", 0.3236, 0.6494, 0.9936], ["Ga", 0.3351, 0.1646, 0.9982], ["Ga", 0.5029, 0.4969, 0.9991], ["Ga", 0.6599, 0.829, 1.0], ["Ga", 0.4953, 0.9944, 0.0004], ["Ga", 0.6631, 0.3313, 0.9973], ["Ga", 0.8314, 0.6646, 1.0], ["Ga", 0.8316, 0.1645, 0.0081], ["N", 0.1673, 0.6615, 0.0135], ["N", 0.332, 0.9973, 0.014], ["N", 0.164, 0.1609, 0.0132], ["N", 0.3301, 0.4917, 0.0116], ["N", 0.4901, 0.8231, 0.0119], ["N", 0.4996, 0.3298, 0.0136], ["N", 0.6656, 0.6664, 0.0134], ["N", 0.8305, 0.9963, 0.0139], ["N", 0.6632, 0.164, 0.0129], ["N", 0.8256, 0.4958, 0.0138], ["N", 0.9971, 0.8297, 0.0141], ["N", 0.9984, 0.3327, 0.014], ["Ga", 0.1686, 0.6669, 0.055], ["Ga", 0.3327, 0.0001, 0.0553], ["Ga", 0.1671, 0.1661, 0.0549], ["Ga", 0.3335, 0.5001, 0.0541], ["Ga", 0.4973, 0.8307, 0.0544], ["Ga", 0.4997, 0.3329, 0.0549], ["Ga", 0.6665, 0.6661, 0.0552], ["Ga", 0.8334, 0.9974, 0.0563], ["Ga", 0.664, 0.1669, 0.056], ["Ga", 0.8316, 0.4994, 0.0554], ["Ga", 0.9999, 0.8326, 0.0554], ["Ga", 0.0024, 0.3354, 0.0564], ["N", 0.0, 0.5, 0.0691], ["N", 0.1667, 0.8333, 0.0691], ["N", 0.0, 0.0, 0.0691], ["N", 0.1667, 0.3333, 0.0691], ["N", 0.3333, 0.6667, 0.0691], ["N", 0.3333, 0.1667, 0.0691], ["N", 0.5, 0.5, 0.0691], ["N", 0.6667, 0.8333, 0.0691], ["N", 0.5, 0.0, 0.0691], ["N", 0.6667, 0.3333, 0.0691], ["N", 0.8333, 0.6667, 0.0691], ["N", 0.8333, 0.1667, 0.0691], ["Ga", 0.0, 0.5, 0.1108], ["Ga", 0.1667, 0.8333, 0.1108], ["Ga", 0.0, 0.0, 0.1108], ["Ga", 0.1667, 0.3333, 0.1108], ["Ga", 0.3333, 0.6667, 0.1108], ["Ga", 0.3333, 0.1667, 0.1108], ["Ga", 0.5, 0.5, 0.1108], ["Ga", 0.6667, 0.8333, 0.1108], ["Ga", 0.5, 0.0, 0.1108], ["Ga", 0.6667, 0.3333, 0.1108], ["Ga", 0.8333, 0.6667, 0.1108], ["Ga", 0.8333, 0.1667, 0.1108], ["N", 0.1667, 0.6667, 0.1245], ["N", 0.3333, 1.0, 0.1245], ["N", 0.1667, 0.1667, 0.1245], ["N", 0.3333, 0.5, 0.1245], ["N", 0.5, 0.8333, 0.1245], ["N", 0.5, 0.3333, 0.1245], ["N", 0.6667, 0.6667, 0.1245], ["N", 0.8333, 1.0, 0.1245], ["N", 0.6667, 0.1667, 0.1245], ["N", 0.8333, 0.5, 0.1245], ["N", 0.0, 0.8333, 0.1245], ["N", 1.0, 0.3333, 0.1245], ["Ga", 0.1667, 0.6667, 0.1662], ["Ga", 0.3333, 1.0, 0.1662], ["Ga", 0.1667, 0.1667, 0.1662], ["Ga", 0.3333, 0.5, 0.1662], ["Ga", 0.5, 0.8333, 0.1662], ["Ga", 0.5, 0.3333, 0.1662], ["Ga", 0.6667, 0.6667, 0.1662], ["Ga", 0.8333, 1.0, 0.1662], ["Ga", 0.6667, 0.1667, 0.1662], ["Ga", 0.8333, 0.5, 0.1662], ["Ga", 0.0, 0.8333, 0.1662], ["Ga", 1.0, 0.3333, 0.1662], ["N", 0.0, 0.5, 0.1799], ["N", 0.1667, 0.8333, 0.1799], ["N", 0.0, 0.0, 0.1799], ["N", 0.1667, 0.3333, 0.1799], ["N", 0.3333, 0.6667, 0.1799], ["N", 0.3333, 0.1667, 0.1799], ["N", 0.5, 0.5, 0.1799], ["N", 0.6667, 0.8333, 0.1799], ["N", 0.5, 0.0, 0.1799], ["N", 0.6667, 0.3333, 0.1799], ["N", 0.8333, 0.6667, 0.1799], ["N", 0.8333, 0.1667, 0.1799], ["Ga", 0.0, 0.5, 0.2217], ["Ga", 0.1667, 0.8333, 0.2217], ["Ga", 0.0, 0.0, 0.2217], ["Ga", 0.1667, 0.3333, 0.2217], ["Ga", 0.3333, 0.6667, 0.2217], ["Ga", 0.3333, 0.1667, 0.2217], ["Ga", 0.5, 0.5, 0.2217], ["Ga", 0.6667, 0.8333, 0.2217], ["Ga", 0.5, 0.0, 0.2217], ["Ga", 0.6667, 0.3333, 0.2217], ["Ga", 0.8333, 0.6667, 0.2217], ["Ga", 0.8333, 0.1667, 0.2217], ["N", 0.1667, 0.6667, 0.2353], ["N", 0.3333, 1.0, 0.2353], ["N", 0.1667, 0.1667, 0.2353], ["N", 0.3333, 0.5, 0.2353], ["N", 0.5, 0.8333, 0.2353], ["N", 0.5, 0.3333, 0.2353], ["N", 0.6667, 0.6667, 0.2353], ["N", 0.8333, 1.0, 0.2353], ["N", 0.6667, 0.1667, 0.2353], ["N", 0.8333, 0.5, 0.2353], ["N", 0.0, 0.8333, 0.2353], ["N", 1.0, 0.3333, 0.2353], ["H", 0.3333, 1.0, 0.2571], ["H", 0.1667, 0.1667, 0.2571], ["H", 0.3333, 0.5, 0.2571], ["H", 0.5, 0.8333, 0.2571], ["H", 0.6667, 0.6667, 0.2571], ["H", 0.6667, 0.1667, 0.2571], ["H", 0.8333, 0.5, 0.2571], ["H", 0.0, 0.8333, 0.2571], ["H", 1.0, 0.3333, 0.2571], ["O", 0.9826, 0.5028, 0.6933], ["Sc", 0.2623, 0.7103, 0.7757], ["O", 0.853, 0.6824, 0.6393], ["O", 0.4648, 0.9547, 0.6373], ["O", 0.1028, 0.4929, 0.8448], ["N", 0.9631, 0.6446, 0.8516], ["O", 0.0549, 0.0061, 0.8061], ["Sc", 0.3255, 0.8268, 0.9427], ["N", 0.0003, 0.2494, 0.8001], ["Sc", 0.1742, 0.1791, 0.6579], ["N", 0.1972, 0.0767, 0.6958], ["N", 0.1587, 0.8227, 0.9604], ["Sc", 0.8621, 0.6973, 0.8823], ["O", 0.2167, 0.7965, 0.7415], ["N", 0.2969, 0.6221, 0.9521], ["N", 0.6715, 0.8119, 0.802], ["O", 0.3558, 0.7161, 0.8635], ["Sc", 0.6749, 0.4932, 0.9333], ["O", 0.4495, 0.9134, 0.7819], ["Sc", 0.5313, 0.5985, 0.7957], ["Sc", 0.9975, 0.1433, 0.9078], ["O", 0.2893, 0.9146, 0.854], ["Sc", 0.1636, 0.7047, 0.8437], ["La", 0.4528, 0.3403, 0.8554], ["O", 0.7019, 0.6657, 0.9094], ["Sc", 0.165, 0.6348, 0.7124], ["Sc", 0.0728, 0.4327, 0.9401], ["O", 0.2003, 0.8054, 0.6878], ["Sc", 0.7831, 0.1462, 0.8753], ["O", 0.8186, 0.3768, 0.7847], ["N", 0.8352, 0.9769, 0.6924], ["La", 0.2945, 0.0266, 0.8072], ["O", 0.8474, 0.5302, 0.9077], ["O", 0.8333, 0.6651, 0.9594], ["O", 0.6716, 0.8266, 0.6413], ["O", 0.6273, 0.9752, 0.849], ["O", 0.1554, 0.8376, 0.6358], ["O", 0.9528, 0.9284, 0.743], ["O", 0.2632, 0.5611, 0.6886], ["O", 0.6917, 0.5588, 0.7912], ["Sc", 0.3523, 0.2554, 0.7432], ["Sc", 0.9758, 0.0745, 0.7742], ["La", 0.6756, 0.0291, 0.6668], ["O", 0.5038, 0.9978, 0.9597], ["Sc", 0.9995, 0.6633, 0.9379], ["O", 0.985, 0.9793, 0.9599], ["Sc", 0.7429, 0.8872, 0.7296], ["N", 0.9514, 0.3018, 0.9067], ["La", 0.5259, 0.3111, 0.683], ["O", 0.1726, 0.1267, 0.9084], ["O", 0.5207, 0.5808, 0.8392], ["O", 0.4002, 0.4024, 0.7041], ["O", 0.2671, 0.3467, 0.8257], ["O", 0.078, 0.271, 0.6904], ["Sc", 0.2255, 0.4074, 0.7174], ["Sc", 0.8674, 0.857, 0.6623], ["O", 0.1304, 0.6089, 0.9087], ["O", 0.5168, 0.481, 0.6428], ["Sc", 0.0882, 0.1658, 0.834], ["Sc", 0.8107, 0.8239, 0.9375], ["O", 0.8255, 0.8012, 0.8513], ["Sc", 0.6247, 0.3623, 0.7804], ["O", 0.804, 0.9807, 0.9122], ["Sc", 0.03, 0.0958, 0.7127], ["O", 0.6148, 0.098, 0.9018], ["N", 0.5537, 0.2752, 0.7379], ["O", 0.9726, 0.4998, 0.9628], ["O", 0.4065, 0.4168, 0.7708], ["La", 0.4593, 0.0239, 0.7363], ["O", 0.9558, 0.1235, 0.8654], ["Sc", 0.9317, 0.3724, 0.8191], ["O", 0.6552, 0.3204, 0.9578], ["Sc", 0.0187, 0.3776, 0.6606], ["O", 0.3257, 0.9775, 0.9108], ["N", 0.836, 0.2199, 0.642], ["O", 0.5154, 0.3306, 0.9078], ["Sc", 0.162, 0.9972, 0.9428], ["N", 0.3396, 0.1639, 0.9582], ["O", 0.0134, 0.017, 0.6381], ["La", 0.9054, 0.3117, 0.7475], ["O", 0.9458, 0.776, 0.6913], ["O", 0.0331, 0.5355, 0.6362], ["O", 0.5007, 0.2479, 0.8133], ["O", 0.5291, 0.4982, 0.9601], ["O", 0.1676, 0.3409, 0.6378], ["Sc", 0.9543, 0.466, 0.882], ["O", 0.3311, 0.5979, 0.8007], ["Sc", 0.0133, 0.6773, 0.6621], ["Sc", 0.6469, 0.9743, 0.7943], ["Sc", 0.3149, 0.9701, 0.6609], ["O", 0.3261, 0.4629, 0.8865], ["O", 0.8132, 0.3098, 0.8534], ["Sc", 0.6498, 0.7968, 0.8456], ["O", 0.0128, 0.8371, 0.909], ["Sc", 0.501, 0.1688, 0.9334], ["N", 0.7715, 0.0572, 0.7564], ["O", 0.2914, 0.0639, 0.7585], ["O", 0.1511, 0.7556, 0.803], ["O", 0.1226, 0.3002, 0.9595], ["N", 0.1324, 0.2346, 0.7479], ["Sc", 0.1079, 0.8846, 0.7181], ["O", 0.4736, 0.8279, 0.9117], ["O", 0.4979, 0.092, 0.6869], ["N", 0.1593, 0.5099, 0.7494], ["O", 0.6749, 0.8518, 0.9609], ["O", 0.3395, 0.1619, 0.6407], ["La", 0.4823, 0.6313, 0.6741], ["Sc", 0.1889, 0.9815, 0.8823], ["Sc", 0.6408, 0.9718, 0.9324], ["O", 0.2446, 0.1272, 0.8514], ["Sc", 0.2109, 0.3915, 0.7826], ["O", 0.555, 0.7833, 0.7116], ["Sc", 0.3275, 0.6269, 0.905], ["La", 0.3347, 0.3543, 0.9341], ["Sc", 0.4563, 0.9298, 0.8764], ["Sc", 0.3063, 0.5278, 0.8443], ["La", 0.9001, 0.7408, 0.8106]]}, "structure_after_r2scan": {"lattice_angstrom": [[9.567, 5.524, 0.0], [-9.567, 5.524, 0.0], [0.0, 0.0, 46.866]], "sites_fractional": [["Ga", 0.0038, 0.503, 0.5987], ["Ga", 0.1645, 0.8377, 0.5977], ["Ga", 0.0014, 0.0043, 0.5986], ["Ga", 0.1654, 0.3358, 0.5985], ["Ga", 0.3337, 0.6685, 0.5915], ["Ga", 0.335, 0.1668, 0.5998], ["Ga", 0.504, 0.5027, 0.6025], ["Ga", 0.6709, 0.8339, 0.6014], ["Ga", 0.4933, 0.9953, 0.5997], ["Ga", 0.6695, 0.3321, 0.5933], ["Ga", 0.8353, 0.6705, 0.6005], ["Ga", 0.8359, 0.1769, 0.6037], ["N", 0.1683, 0.6714, 0.5839], ["N", 0.3332, 0.0022, 0.5844], ["N", 0.1707, 0.1706, 0.5852], ["N", 0.3369, 0.5015, 0.5855], ["N", 0.5044, 0.834, 0.5853], ["N", 0.502, 0.3358, 0.5862], ["N", 0.6675, 0.6673, 0.5862], ["N", 0.8326, 0.0057, 0.5868], ["N", 0.663, 0.1621, 0.5854], ["N", 0.8353, 0.5025, 0.5855], ["N", 0.9976, 0.8359, 0.5843], ["N", 0.9999, 0.3363, 0.5847], ["Ga", 0.1654, 0.6674, 0.5423], ["Ga", 0.3335, 0.0007, 0.5434], ["Ga", 0.1669, 0.1665, 0.5437], ["Ga", 0.3339, 0.4983, 0.5432], ["Ga", 0.5031, 0.8353, 0.5431], ["Ga", 0.4988, 0.3336, 0.5436], ["Ga", 0.6669, 0.6671, 0.5445], ["Ga", 0.8332, 0.0013, 0.5448], ["Ga", 0.6669, 0.1645, 0.5435], ["Ga", 0.8348, 0.5021, 0.5432], ["Ga", 0.9991, 0.8339, 0.5434], ["Ga", 0.9991, 0.3326, 0.5437], ["N", 0.0, 0.5, 0.5296], ["N", 0.1667, 0.8333, 0.5296], ["N", 0.0, 0.0, 0.5296], ["N", 0.1667, 0.3333, 0.5296], ["N", 0.3333, 0.6667, 0.5296], ["N", 0.3333, 0.1667, 0.5296], ["N", 0.5, 0.5, 0.5296], ["N", 0.6667, 0.8333, 0.5296], ["N", 0.5, 0.0, 0.5296], ["N", 0.6667, 0.3333, 0.5296], ["N", 0.8333, 0.6667, 0.5296], ["N", 0.8333, 0.1667, 0.5296], ["Ga", 0.0, 0.5, 0.4878], ["Ga", 0.1667, 0.8333, 0.4878], ["Ga", 0.0, 0.0, 0.4878], ["Ga", 0.1667, 0.3333, 0.4878], ["Ga", 0.3333, 0.6667, 0.4878], ["Ga", 0.3333, 0.1667, 0.4878], ["Ga", 0.5, 0.5, 0.4878], ["Ga", 0.6667, 0.8333, 0.4878], ["Ga", 0.5, 0.0, 0.4878], ["Ga", 0.6667, 0.3333, 0.4878], ["Ga", 0.8333, 0.6667, 0.4878], ["Ga", 0.8333, 0.1667, 0.4878], ["N", 0.1667, 0.6667, 0.4742], ["N", 0.3333, 1.0, 0.4742], ["N", 0.1667, 0.1667, 0.4742], ["N", 0.3333, 0.5, 0.4742], ["N", 0.5, 0.8333, 0.4742], ["N", 0.5, 0.3333, 0.4742], ["N", 0.6667, 0.6667, 0.4742], ["N", 0.8333, 1.0, 0.4742], ["N", 0.6667, 0.1667, 0.4742], ["N", 0.8333, 0.5, 0.4742], ["N", 0.0, 0.8333, 0.4742], ["N", 1.0, 0.3333, 0.4742], ["Ga", 0.1667, 0.6667, 0.4324], ["Ga", 0.3333, 1.0, 0.4324], ["Ga", 0.1667, 0.1667, 0.4324], ["Ga", 0.3333, 0.5, 0.4324], ["Ga", 0.5, 0.8333, 0.4324], ["Ga", 0.5, 0.3333, 0.4324], ["Ga", 0.6667, 0.6667, 0.4324], ["Ga", 0.8333, 1.0, 0.4324], ["Ga", 0.6667, 0.1667, 0.4324], ["Ga", 0.8333, 0.5, 0.4324], ["Ga", 0.0, 0.8333, 0.4324], ["Ga", 1.0, 0.3333, 0.4324], ["N", 0.0, 0.5, 0.4188], ["N", 0.1667, 0.8333, 0.4188], ["N", 0.0, 0.0, 0.4188], ["N", 0.1667, 0.3333, 0.4188], ["N", 0.3333, 0.6667, 0.4188], ["N", 0.3333, 0.1667, 0.4188], ["N", 0.5, 0.5, 0.4188], ["N", 0.6667, 0.8333, 0.4188], ["N", 0.5, 0.0, 0.4188], ["N", 0.6667, 0.3333, 0.4188], ["N", 0.8333, 0.6667, 0.4188], ["N", 0.8333, 0.1667, 0.4188], ["Ga", 0.0, 0.5, 0.377], ["Ga", 0.1667, 0.8333, 0.377], ["Ga", 0.0, 0.0, 0.377], ["Ga", 0.1667, 0.3333, 0.377], ["Ga", 0.3333, 0.6667, 0.377], ["Ga", 0.3333, 0.1667, 0.377], ["Ga", 0.5, 0.5, 0.377], ["Ga", 0.6667, 0.8333, 0.377], ["Ga", 0.5, 0.0, 0.377], ["Ga", 0.6667, 0.3333, 0.377], ["Ga", 0.8333, 0.6667, 0.377], ["Ga", 0.8333, 0.1667, 0.377], ["N", 0.1667, 0.6667, 0.3633], ["N", 0.3333, 1.0, 0.3633], ["N", 0.1667, 0.1667, 0.3633], ["N", 0.3333, 0.5, 0.3633], ["N", 0.5, 0.8333, 0.3633], ["N", 0.5, 0.3333, 0.3633], ["N", 0.6667, 0.6667, 0.3633], ["N", 0.8333, 1.0, 0.3633], ["N", 0.6667, 0.1667, 0.3633], ["N", 0.8333, 0.5, 0.3633], ["N", 0.0, 0.8333, 0.3633], ["N", 1.0, 0.3333, 0.3633], ["H", 0.3333, 1.0, 0.3416], ["H", 0.1667, 0.1667, 0.3416], ["H", 0.3333, 0.5, 0.3416], ["H", 0.5, 0.8333, 0.3416], ["H", 0.6667, 0.6667, 0.3416], ["H", 0.6667, 0.1667, 0.3416], ["H", 0.8333, 0.5, 0.3416], ["H", 0.0, 0.8333, 0.3416], ["H", 1.0, 0.3333, 0.3416], ["Ga", 0.9971, 0.504, 0.0017], ["Ga", 0.1668, 0.8304, 0.0003], ["Ga", 0.0002, 0.9978, 0.9998], ["Ga", 0.1629, 0.3258, 0.9989], ["Ga", 0.3271, 0.6523, 0.9934], ["Ga", 0.3383, 0.1675, 0.9982], ["Ga", 0.5057, 0.4992, 0.9991], ["Ga", 0.6627, 0.8316, 0.9999], ["Ga", 0.4973, 0.9965, 0.0001], ["Ga", 0.6654, 0.3336, 0.9974], ["Ga", 0.8338, 0.6673, 0.9999], ["Ga", 0.8337, 0.1664, 0.0077], ["N", 0.1698, 0.6636, 0.0136], ["N", 0.3345, 0.9996, 0.014], ["N", 0.1665, 0.1637, 0.0133], ["N", 0.3328, 0.494, 0.0117], ["N", 0.4931, 0.8261, 0.0121], ["N", 0.5027, 0.3326, 0.0138], ["N", 0.6681, 0.6689, 0.0135], ["N", 0.8333, 0.9987, 0.0141], ["N", 0.6653, 0.1659, 0.013], ["N", 0.8281, 0.4983, 0.0138], ["N", 0.9993, 0.8319, 0.0142], ["N", 0.0006, 0.3351, 0.0138], ["Ga", 0.1689, 0.6673, 0.0548], ["Ga", 0.333, 0.0003, 0.0551], ["Ga", 0.1675, 0.1665, 0.0548], ["Ga", 0.3338, 0.5004, 0.0539], ["Ga", 0.4974, 0.831, 0.0542], ["Ga", 0.5, 0.3332, 0.0548], ["Ga", 0.6668, 0.6664, 0.0551], ["Ga", 0.8336, 0.9977, 0.0562], ["Ga", 0.664, 0.167, 0.0557], ["Ga", 0.8317, 0.4998, 0.0552], ["Ga", 0.0001, 0.8328, 0.0553], ["Ga", 0.0026, 0.3358, 0.0561], ["N", 0.0, 0.5, 0.0691], ["N", 0.1667, 0.8333, 0.0691], ["N", 0.0, 0.0, 0.0691], ["N", 0.1667, 0.3333, 0.0691], ["N", 0.3333, 0.6667, 0.0691], ["N", 0.3333, 0.1667, 0.0691], ["N", 0.5, 0.5, 0.0691], ["N", 0.6667, 0.8333, 0.0691], ["N", 0.5, 0.0, 0.0691], ["N", 0.6667, 0.3333, 0.0691], ["N", 0.8333, 0.6667, 0.0691], ["N", 0.8333, 0.1667, 0.0691], ["Ga", 0.0, 0.5, 0.1108], ["Ga", 0.1667, 0.8333, 0.1108], ["Ga", 0.0, 0.0, 0.1108], ["Ga", 0.1667, 0.3333, 0.1108], ["Ga", 0.3333, 0.6667, 0.1108], ["Ga", 0.3333, 0.1667, 0.1108], ["Ga", 0.5, 0.5, 0.1108], ["Ga", 0.6667, 0.8333, 0.1108], ["Ga", 0.5, 0.0, 0.1108], ["Ga", 0.6667, 0.3333, 0.1108], ["Ga", 0.8333, 0.6667, 0.1108], ["Ga", 0.8333, 0.1667, 0.1108], ["N", 0.1667, 0.6667, 0.1245], ["N", 0.3333, 1.0, 0.1245], ["N", 0.1667, 0.1667, 0.1245], ["N", 0.3333, 0.5, 0.1245], ["N", 0.5, 0.8333, 0.1245], ["N", 0.5, 0.3333, 0.1245], ["N", 0.6667, 0.6667, 0.1245], ["N", 0.8333, 1.0, 0.1245], ["N", 0.6667, 0.1667, 0.1245], ["N", 0.8333, 0.5, 0.1245], ["N", 0.0, 0.8333, 0.1245], ["N", 1.0, 0.3333, 0.1245], ["Ga", 0.1667, 0.6667, 0.1662], ["Ga", 0.3333, 1.0, 0.1662], ["Ga", 0.1667, 0.1667, 0.1662], ["Ga", 0.3333, 0.5, 0.1662], ["Ga", 0.5, 0.8333, 0.1662], ["Ga", 0.5, 0.3333, 0.1662], ["Ga", 0.6667, 0.6667, 0.1662], ["Ga", 0.8333, 1.0, 0.1662], ["Ga", 0.6667, 0.1667, 0.1662], ["Ga", 0.8333, 0.5, 0.1662], ["Ga", 0.0, 0.8333, 0.1662], ["Ga", 1.0, 0.3333, 0.1662], ["N", 0.0, 0.5, 0.1799], ["N", 0.1667, 0.8333, 0.1799], ["N", 0.0, 0.0, 0.1799], ["N", 0.1667, 0.3333, 0.1799], ["N", 0.3333, 0.6667, 0.1799], ["N", 0.3333, 0.1667, 0.1799], ["N", 0.5, 0.5, 0.1799], ["N", 0.6667, 0.8333, 0.1799], ["N", 0.5, 0.0, 0.1799], ["N", 0.6667, 0.3333, 0.1799], ["N", 0.8333, 0.6667, 0.1799], ["N", 0.8333, 0.1667, 0.1799], ["Ga", 0.0, 0.5, 0.2217], ["Ga", 0.1667, 0.8333, 0.2217], ["Ga", 0.0, 0.0, 0.2217], ["Ga", 0.1667, 0.3333, 0.2217], ["Ga", 0.3333, 0.6667, 0.2217], ["Ga", 0.3333, 0.1667, 0.2217], ["Ga", 0.5, 0.5, 0.2217], ["Ga", 0.6667, 0.8333, 0.2217], ["Ga", 0.5, 0.0, 0.2217], ["Ga", 0.6667, 0.3333, 0.2217], ["Ga", 0.8333, 0.6667, 0.2217], ["Ga", 0.8333, 0.1667, 0.2217], ["N", 0.1667, 0.6667, 0.2353], ["N", 0.3333, 1.0, 0.2353], ["N", 0.1667, 0.1667, 0.2353], ["N", 0.3333, 0.5, 0.2353], ["N", 0.5, 0.8333, 0.2353], ["N", 0.5, 0.3333, 0.2353], ["N", 0.6667, 0.6667, 0.2353], ["N", 0.8333, 1.0, 0.2353], ["N", 0.6667, 0.1667, 0.2353], ["N", 0.8333, 0.5, 0.2353], ["N", 0.0, 0.8333, 0.2353], ["N", 1.0, 0.3333, 0.2353], ["H", 0.3333, 1.0, 0.2571], ["H", 0.1667, 0.1667, 0.2571], ["H", 0.3333, 0.5, 0.2571], ["H", 0.5, 0.8333, 0.2571], ["H", 0.6667, 0.6667, 0.2571], ["H", 0.6667, 0.1667, 0.2571], ["H", 0.8333, 0.5, 0.2571], ["H", 0.0, 0.8333, 0.2571], ["H", 1.0, 0.3333, 0.2571], ["O", 0.9862, 0.4915, 0.6951], ["Sc", 0.2659, 0.7127, 0.7758], ["O", 0.853, 0.6815, 0.6392], ["O", 0.4615, 0.9586, 0.6376], ["O", 0.1106, 0.5038, 0.8453], ["N", 0.9789, 0.6641, 0.8531], ["O", 0.0582, 0.01, 0.8057], ["Sc", 0.3283, 0.8302, 0.9417], ["N", 0.0087, 0.2548, 0.8003], ["Sc", 0.176, 0.1809, 0.6577], ["N", 0.1761, 0.0571, 0.6933], ["N", 0.1644, 0.8282, 0.9605], ["Sc", 0.866, 0.7055, 0.8826], ["O", 0.2219, 0.7963, 0.7414], ["N", 0.3044, 0.628, 0.9523], ["N", 0.6723, 0.8182, 0.8016], ["O", 0.3722, 0.7254, 0.8629], ["Sc", 0.681, 0.499, 0.9333], ["O", 0.4522, 0.9175, 0.7832], ["Sc", 0.5383, 0.6038, 0.7953], ["Sc", 0.0077, 0.1548, 0.9084], ["O", 0.3015, 0.9239, 0.8543], ["Sc", 0.1739, 0.7154, 0.8435], ["La", 0.4556, 0.3458, 0.8553], ["O", 0.7063, 0.6728, 0.9102], ["Sc", 0.173, 0.635, 0.7123], ["Sc", 0.0852, 0.4463, 0.9403], ["O", 0.1972, 0.8036, 0.6876], ["Sc", 0.7935, 0.1551, 0.876], ["O", 0.828, 0.3869, 0.7857], ["N", 0.8295, 0.9695, 0.693], ["La", 0.3015, 0.0317, 0.8066], ["O", 0.8539, 0.5386, 0.9077], ["O", 0.838, 0.6711, 0.9598], ["O", 0.6744, 0.8293, 0.6414], ["O", 0.6383, 0.9857, 0.8488], ["O", 0.1546, 0.8409, 0.636], ["O", 0.9482, 0.9302, 0.7434], ["O", 0.2777, 0.5655, 0.689], ["O", 0.7011, 0.5684, 0.7909], ["Sc", 0.3593, 0.2594, 0.7442], ["Sc", 0.9806, 0.0798, 0.774], ["La", 0.6657, 0.0209, 0.6674], ["O", 0.5063, 0.0001, 0.9598], ["Sc", 0.0034, 0.6705, 0.9378], ["O", 0.9928, 0.9863, 0.9603], ["Sc", 0.736, 0.8991, 0.7313], ["N", 0.9647, 0.3154, 0.9071], ["La", 0.5726, 0.33, 0.6907], ["O", 0.1808, 0.1341, 0.9085], ["O", 0.5253, 0.5848, 0.8385], ["O", 0.4103, 0.4014, 0.7064], ["O", 0.2703, 0.3505, 0.8262], ["O", 0.081, 0.2686, 0.69], ["Sc", 0.228, 0.4035, 0.7169], ["Sc", 0.8722, 0.8595, 0.6627], ["O", 0.1428, 0.6237, 0.909], ["O", 0.5005, 0.5024, 0.6411], ["Sc", 0.0919, 0.1688, 0.834], ["Sc", 0.8189, 0.8334, 0.9373], ["O", 0.8241, 0.8041, 0.8516], ["Sc", 0.6347, 0.3709, 0.7814], ["O", 0.8127, 0.9936, 0.913], ["Sc", 0.0274, 0.0911, 0.7124], ["O", 0.6218, 0.1046, 0.9024], ["N", 0.5754, 0.2857, 0.7378], ["O", 0.9789, 0.5076, 0.9628], ["O", 0.4157, 0.4152, 0.7722], ["La", 0.4668, 0.0125, 0.736], ["O", 0.9647, 0.133, 0.8662], ["Sc", 0.9419, 0.3782, 0.8194], ["O", 0.6613, 0.3248, 0.9581], ["Sc", 0.0146, 0.3713, 0.6608], ["O", 0.3296, 0.9837, 0.9114], ["N", 0.8289, 0.2189, 0.6423], ["O", 0.5221, 0.3364, 0.908], ["Sc", 0.1691, 0.0043, 0.9425], ["N", 0.346, 0.1696, 0.9584], ["O", 0.0116, 0.0187, 0.6379], ["La", 0.9091, 0.3232, 0.7473], ["O", 0.9358, 0.7593, 0.6918], ["O", 0.0324, 0.5334, 0.6368], ["O", 0.5096, 0.2539, 0.8138], ["O", 0.5341, 0.5015, 0.9605], ["O", 0.1584, 0.3369, 0.6372], ["Sc", 0.9653, 0.4775, 0.8821], ["O", 0.336, 0.5999, 0.8002], ["Sc", 0.0169, 0.679, 0.6616], ["Sc", 0.6511, 0.984, 0.7956], ["Sc", 0.3116, 0.9794, 0.6618], ["O", 0.3331, 0.4697, 0.8864], ["O", 0.826, 0.3197, 0.8541], ["Sc", 0.649, 0.8, 0.8452], ["O", 0.0156, 0.8453, 0.9097], ["Sc", 0.5078, 0.1741, 0.933], ["N", 0.773, 0.0679, 0.7573], ["O", 0.3063, 0.0697, 0.7581], ["O", 0.1547, 0.7598, 0.8029], ["O", 0.1298, 0.3086, 0.9595], ["N", 0.1434, 0.2352, 0.7477], ["Sc", 0.1007, 0.8749, 0.7174], ["O", 0.4808, 0.8347, 0.9116], ["O", 0.4986, 0.099, 0.6878], ["N", 0.1676, 0.5119, 0.7491], ["O", 0.6826, 0.8594, 0.9612], ["O", 0.3325, 0.1592, 0.6394], ["La", 0.4951, 0.6344, 0.6761], ["Sc", 0.1941, 0.9852, 0.8822], ["Sc", 0.6455, 0.9774, 0.9327], ["O", 0.2475, 0.1296, 0.8513], ["Sc", 0.2178, 0.3938, 0.7824], ["O", 0.5482, 0.8358, 0.7129], ["Sc", 0.3372, 0.6351, 0.9041], ["La", 0.3414, 0.3608, 0.9336], ["Sc", 0.4678, 0.9382, 0.8759], ["Sc", 0.3115, 0.5333, 0.8435], ["La", 0.9072, 0.7509, 0.8108]]}, "definitions": "The barrier for holes is the channel's valence edge less the insulator's, and that for electrons is the insulator's conduction edge less the channel's. By our own rule, the glass's valence edge passes over one filled level for every 20 anions, which in oxides usually puts it 0.2 to 0.7 eV under the highest, and with nitrogen can put it further. Its conduction edge passes over up to as many empty levels that are spread over fewer than ten atoms.", "run_times": ["r²SCAN and HSE06 on the channel's crystal (4 atoms): 11 s on 16 vCPUs (Intel Xeon).", "melt, quench and vibrations of the glass with PET-MAD, 6 runs (104 atoms): 1,725 to 2,470 s each on 4 vCPUs (AMD EPYC).", "r²SCAN relaxation of the glass in the DFT code, 6 runs (104 atoms): 177 to 760 s each on 16 vCPUs (Intel Xeon).", "levels of the glass in the DFT code, once with HSE06 and twice with dielectric-dependent PBE0, 6 runs (104 atoms): 423 to 612 s each on 16 vCPUs (Intel Xeon).", "melt and quench of the insulator on the channel with PET-MAD, 10 runs (285 atoms): 744 to 4,733 s each on 16 vCPUs (AMD EPYC, Intel Xeon).", "r²SCAN relaxation of the stack in the DFT code, 10 runs (375 atoms): 665 to 1,162 s each on 16 vCPUs (Intel Xeon)."]}